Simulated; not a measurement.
{"formula": "KH2Br", "space_group": "Pmmn", "property": "relaxed structure and formation energy", "method": {"name": "r²SCAN+rVV10", "program": "dft", "known_error": "On layered crystals in our tests, it missed measured formation enthalpies by 0.08 eV per atom and volumes by 1.9% on average. Its competing phases and elements may have used any of our builds. Put on one zero, their energies agreed within 0.13 meV per atom in nine of ten, but about one magnetic run in fifty ended in another state."}, "notes": ["The hull is built from a list of measured and predicted phases of these elements, in the same method. Most of those were relaxed by a learned potential and then loosely by DFT, which in a few left the potential's cell as it was.", "The formation energy leaves out zero-point energy, which matters with so much hydrogen.", "The formation energy is relative to bcc K, H₂ molecules and solid Br₂.", "The gap in r²SCAN+rVV10 is typically 20 to 30% too narrow, by our tests."], "structure": {"origin_choice": 2, "cell": {"a": 4.508, "b": 4.659, "c": 8.643}, "sites": [["K", "2a", 0.25, 0.25, 0.1898], ["H", "4e", 0.25, 0.6699, 0.5321], ["Br", "2a", 0.25, 0.25, 0.814]], "relaxed_in": "r²SCAN+rVV10", "before_relaxation": {"source": "a calculated one from the Open Quantum Materials Database", "space_group": "P2_1/m", "cell": {"a": 4.505, "b": 4.668, "c": 8.962, "beta": 93.64}, "sites": [["K", "2e", 0.2267, 0.25, 0.3191], ["H", "4f", 0.2298, 0.6695, 0.9619], ["Br", "2e", 0.2739, 0.25, 0.6848]]}}, "values": {"formation_energy_eV_per_atom": -0.954, "energy_above_hull_meV_per_atom": 38, "cohesive_energy_eV_per_atom": 2.72, "band_gap_eV": 5.55, "gap_is_direct": false, "least_direct_gap_eV": 5.56, "density_g_per_cm3": 2.21, "volume_Å3_per_atom": 22.69, "magnetic_order": "none", "dimensions_of_bonding": 2, "is_polar": false, "nearest_neighbours_Å": {"H–H": 0.75, "H–Br": 3.12, "K–Br": 3.24}, "neighbours": {"K": "5 Br (4 at 3.24 and 1 at 3.25 Å) [KBr₅ square pyramid]", "H": "1 H at 0.75 Å", "Br": "2 H at 3.12 Å and 5 K (4 at 3.24 and 1 at 3.25 Å)"}, "lowest_mixture_of_other_formulas": [{"formula": "H2", "space_group": "I4/mmm", "share_of_atoms": 0.5, "formation_energy_eV_per_atom": -0.004, "structure_is_from": "the Materials Project"}, {"formula": "KBr", "space_group": "Fm-3m", "share_of_atoms": 0.5, "formation_energy_eV_per_atom": -1.979, "structure_is_from": "the Materials Project"}], "energy_above_that_mixture_meV_per_atom": 38}, "notes_on_the_results": {"notes": ["DFT reaches this structure both by itself and after a learned potential has taken the relaxation's first steps. No distortion of lower symmetry was looked for, except any that an order of spins or orbitals brings, so the crystal may be unstable against one.", "The crystal's relaxation began in space group P2_1/m with 8 atoms in the primitive cell, and ended within 0.03 Å of the higher symmetry of space group Pmmn.", "The strongest bonds, judged by their lengths, form layers and separate H₂ groups, and the shortest contact between those is H–H at 2.81 Å. That joins two of one kind of part, and not parts of different kinds.", "No other structure of this formula was found to lie lower.", "No moments survive from a start with parallel spins.", "The band gap is indirect, from Γ to the zone-boundary point k = (0, 0, 0.5). The least direct gap lies at the zone-boundary point k = (0, 0, 0.5). Here k is in the reciprocal axes of the conventional cell."]}, "run_times": {"relaxation_and_ground_state": ["The learned potential PET-MAD, first guess at the structure, which DFT may not use (8 atoms): 11 s on 4 vCPUs (Intel Xeon).", "r²SCAN+rVV10 single point, 2 runs (8 atoms, 48 k-points, spin-polarised): 10 s each on 4 vCPUs (Intel Xeon).", "r²SCAN+rVV10 relaxation, 4 runs (8 atoms): from 11 s (36 k-points, 6 steps) to 16 s (48 k-points, 9 steps) on 4 vCPUs (Intel Xeon), summing to 50 s.", "r²SCAN+rVV10 relaxation (8 atoms, 192 k-points, 2 steps): 10 s on 16 vCPUs (Intel Xeon).", "r²SCAN+rVV10 single point with band energies (8 atoms, 48 k-points, bands at 124 k-points): 5 s on 16 vCPUs (Intel Xeon).", "r²SCAN+rVV10 single point with band energies (8 atoms, 48 k-points, bands at 21 k-points): 7 s on 4 vCPUs (Intel Xeon).", "Together these used 9.9 vCPU-minutes."]}}